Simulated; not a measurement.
{"formula": "Sc3ZrSn2C2", "space_group": "P3m1", "property": "orbital make-up of the electronic states", "method": {"name": "r²SCAN, with Löwdin's projections of the states", "program": "our DFT code", "known_error": "In our tests on 61 crystals, our DFT code and VASP agreed within 0.05 eV on a centre and 1 point on a share nine times in ten, but another choice of orbitals often changes a share by 10 to 60% of itself, and typically moves a centre by 0.1 eV, or by 0.3 for an early metal's d and 0.7 for a metal's p."}, "notes": ["Our DFT code projects the states on free atoms' orbitals, made orthogonal by Löwdin's method, and our own script averages over energy, so counts and shares are approximate.", "A shell's centre is the mean energy of the middle 80% of its filled states, over all its element's atoms, and its marks are the means around their 10% and 90% points. Its count includes its share of the bonds, so a formally empty shell has one too.", "Energies are from the Fermi level, and states are counted down to −17 eV. A shell may have gaps between its marks, so its centre is a mean and needn't be a level. Weight in a distant band can pull a mark far out, and the centre too.", "Densities of states are of both spins, and are converged to about 5%, except beside narrow peaks and in dips. Those at the Fermi level are averaged over about 0.1 eV, so beside a steep edge they take in its tail.", "The rest of the states lies in shells that aren't named, such as most elements' outer s, or in no orbital, as between the atoms. Most metals' empty p shells aren't projected on, so their neighbours' counts and shares take in part of that weight.", "The d shell of Sc is wide enough to take in part of the neighbours' states, so its weight in the filled states and at the Fermi level can be too high.", "These states are calculated without spin–orbit coupling, which would split Sn 5p.", "The remaining notes are on the crystal's structure and ground state.", "r²SCAN puts grey tin, the reference for Sn, about 0.1 eV per atom too far below white tin, the metal (against the real difference in Mehl et al., arXiv:2010.07168). So a metal's formation energy can be about 0.1 eV too high for each Sn atom, as our fit to measured intermetallics also finds, with a wide scatter. That changes its energy above the hull only where elemental Sn is a competing phase."], "values": {"filled_shells": {"Sc 3d": {"electrons_per_atom": 1.7, "centre_eV": null, "lower_mark_eV": null, "upper_mark_eV": -0.6}, "Zr 4d": {"electrons_per_atom": 2.9, "centre_eV": null, "lower_mark_eV": null, "upper_mark_eV": -0.5}, "Sn 5s": {"electrons_per_atom": 1.5, "centre_eV": -7.2, "lower_mark_eV": -9.4, "upper_mark_eV": -3.3}, "Sn 5p": {"electrons_per_atom": 2.9, "centre_eV": -2.5, "lower_mark_eV": null, "upper_mark_eV": -1.0}, "C 2p": {"electrons_per_atom": 3.5, "centre_eV": -2.47, "lower_mark_eV": -3.8, "upper_mark_eV": -1.5}}, "states_at_the_fermi_level_per_eV_per_atom": 0.38, "mean_states_per_eV_per_atom_in_ranges_from_the_fermi_level": {"−1.5 to 0 eV": 0.4, "−0.3 to 0 eV": 0.26, "0 to 0.3 eV": 0.36, "0 to 1.5 eV": 0.4}, "shares_at_the_fermi_level_percent": {"Sc 3d": 63, "Sn 5p": 15, "Zr 4d": 14, "C 2p": 2, "Sn 5s": 1, "the rest": 4}, "states_at_the_fermi_level_per_eV_per_atom_of_its_element": {"Sc 3d": 0.64, "Zr 4d": 0.43, "Sn 5s": 0.022, "Sn 5p": 0.22, "C 2p": 0.032}}, "structure": {"cell": {"a": 3.378, "c": 14.716}, "sites": [["Sc", "1a", 0, 0, 0], ["Sc", "1a", 0, 0, 0.3344], ["Sc", "1b", "1/3", "2/3", 0.4987], ["Zr", "1b", "1/3", "2/3", 0.8328], ["Sn", "1a", 0, 0, 0.6675], ["Sn", "1b", "1/3", "2/3", 0.1666], ["C", "1c", "2/3", "1/3", 0.4174], ["C", "1c", "2/3", "1/3", 0.9148]], "relaxed_in": "r²SCAN", "starting_structure": "a calculated one from the Open Quantum Materials Database"}, "ground_state": {"method": "r²SCAN", "program": "our DFT code", "energy_above_hull_meV_per_atom": 3, "magnetic_order": "none"}, "notes_on_the_results": {"notes": ["Part of Sc 3d lies far down, among the s bands, which pull its lower mark down to −7.2 eV, and can pull its centre too, which comes out at −2.27 eV, so neither is given as a value.", "Part of Zr 4d lies far down, among the s bands, which pull its lower mark down to −7.5 eV, and can pull its centre too, which comes out at −2.63 eV, so neither is given as a value.", "Part of Sn 5p lies far down, among the s bands, which pull its lower mark down to −6.4 eV, so that isn't given as a value.", "Within 1.5 eV of the Fermi level the density of states, per eV and atom and averaged over about 0.1 eV, is highest (1.39) at the lower end of that range. Within 1.5 eV of the Fermi level it is lowest (0.17) at −0.90 eV."]}, "run_times": {"this_property": ["Our DFT code, r²SCAN single point with density of states (8 atoms, 432 k-points, 2,420-point k-mesh for the density of states): 22 s on 16 vCPUs (AMD EPYC)."]}}